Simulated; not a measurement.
{"material": "HfO2 with Sr on 6.25% of the cation sites and compensating vacancies on 3.12% of the O sites, as a (001) film at 0% biaxial strain", "series": ["HfO2 with n Sr on cation sites and n anion vacancies, in a cell of 32 formula units, as a (001) film at 0% strain: the number n changes", "Fluorite oxides with 2 Sr on cation sites and 2 anion vacancies, in a cell of 32 formula units, as a (001) film at 0% strain: the host changes", "HfO2 with 2 X on cation sites and 2 anion vacancies, in a cell of 32 formula units, as a (001) film at 0% strain: the element X changes", "HfO2 with 2 Sr on cation sites and 2 anion vacancies, in a cell of 32 formula units, as a (001) film: the strain changes"], "method": "Plane-wave PAW DFT in our DFT code, with static nuclei, in a neutral periodic cell of 32 formula units, Hf30Sr2O62. Structures were searched with the learned potential PET-MAD, which also proposed the steps, and relaxed on r²SCAN+rVV10's forces at the k-point (¼, ¼, ¼). Values in r²SCAN, PBEsol and LDA are each relaxed again in that functional, on its own lattice, and HSE06's are single points on the r²SCAN+rVV10 structures. Energies, gaps and charges are taken on four k-points that include Γ, after a search for lower electronic states, which also tries spin in the main method, and in the others if the gap is narrow. A gap is between the last filled and the first empty level there, a defect's included. The smooth cutoff is centred at 570 eV, or 510 eV in HSE06. The film is a bulk cell with no surfaces, whose plane is held at this strain from the same composition's stress-free polar phase (positive is tensile). It can stretch and shear out of that plane. The polar phase's long axis is a, its polar and spacer layers alternate along b, and its polar axis is c. Space groups are those of the pure oxides. The starting state was tested for a plateau by relaxing its atoms further, towards 0.001 eV/Å, and then its cell if they moved, and any fall of over 0.5 meV per formula unit was kept. The reversed states and any minimum on a route weren't tested so. The cations are in one fixed quasi-random arrangement. Coordinations are Hoppe's effective ones, with their weighted bond lengths. The dopants' and vacancies' sites aren't searched again in the reversed state, so it can differ in energy. Uniform reversal is a climbing elastic band on which the rows of anions along c are held in step, as is the ions' net shift along a and b. The atoms are otherwise free. A barrier is its top over the starting state. That top wasn't tested for a second unstable direction, so a lower way may lie beside it. The polarisation is half the charge that a reversal moves along c, by Berry phases. Those phases, and the images' and the reversed state's energies, are at (¼, ¼, ¼). The steepest slope is the field along c at which the band's own path would run downhill throughout. Nothing is relaxed in a field, so it only estimates the intrinsic coercive field. Real films switch by nuclei and moving walls, at lower fields. The free path holds no atoms, and its barrier depends on the cell's size. It was searched with PET-MAD, on which its way between the saddles rests. The other methods have only the saddle that is highest in the main one.", "known_errors": ["The checks against measurements give mean differences, for r²SCAN+rVV10 unless another method is named. Our marks were set beforehand. A value's is in brackets, and changes between compositions or stresses have to be within 50% of their size, with 80% going the right way.", "The polarisation by the tetragonal route, against spontaneous ones inferred from Y-doped HfO2 films: 12% off on 3 values (mark 20%). This met our marks.", "That polarisation, against √3 times the remanent one of (111) HfO2 films with Ce, Y or Zr: 2.1 times as large on 5 values (mark 20%); the changes are 46% off; 2 of 2 go the right way. This missed our marks. A remanent value counts only the part of a film that is polar and switches.", "The steepest slope of a uniform reversal's energy against its polarisation, on the route where it's least, against the coercive fields along c of (111) HfO2 films with Ce, Y or Zr: 7.7 times as large on 5 values (mark 50%). This missed our marks. Films switch by nuclei and moving walls.", "Barriers have no measured values. Other dopants weren't checked, nor the effects of vacancies or strain.", "VASP's r²SCAN+rVV10 differs by 4% on 22 barriers (of 74 meV per formula unit on average).", "In undoped crystals, on 24 barriers (of 106 meV per formula unit on average), the differences from the RPA are 5% for r²SCAN+rVV10, 7% for r²SCAN, 5% for PBEsol, 9% for LDA and 12% for HSE06.", "The free path is searched twice, the second time harder, and the lower sound one is kept. ", "Our DFT code warns that the Berry phases' mesh is coarse, but 2×2×4 k-points changed 15 polarisations by 0.3% at most.", "Another quasi-random arrangement of the dopants changed 48 uniform barriers by 11% on average, and 37 meV per formula unit at most."], "starting_state": {"r²SCAN+rVV10": {"a_b_c_A": [5.258, 5.021, 5.094], "volume_per_cation_site_A3": 33.62, "by_element": {"Sr": {"coordination": 6.1, "bond_A": 2.446, "bader_charge_e": 1.59}, "Hf": {"coordination": 6.5, "bond_A": 2.124, "bader_charge_e": 2.72}, "O": {"coordination": 3.3, "bond_A": 2.127, "bader_charge_e": -1.37}}, "mean_anion_shifts_from_fluorite_A": {"tetragonal_along_a": 0.344, "polar_along_c": 0.278, "antipolar_along_c": 0.282}, "mean_stress_in_the_plane_GPa": 0.0}, "gap_eV": {"r²SCAN+rVV10": 4.08, "HSE06": 5.19}}, "uniform_reversal": {"by the tetragonal structure": {"motion": "The threefold oxygens go back through their fluorite sites, and the same layers end polar.", "barrier_meV_per_formula_unit": {"r²SCAN+rVV10": 74.2, "r²SCAN": 71.9, "PBEsol": 66.3, "LDA": 65.6, "HSE06": 66.5}, "polarisation_uC_per_cm2": {"r²SCAN+rVV10": 41.0, "r²SCAN": 39.4, "PBEsol": 41.4, "LDA": 43.5}, "steepest_slope_as_a_field_there_and_back_MV_per_cm": {"r²SCAN+rVV10": [13.9, 5.6], "r²SCAN": [15.1, 5.5], "PBEsol": [13.8, 6.4], "LDA": [13.0, 6.7]}, "reversed_state's_energy_meV_per_formula_unit": {"r²SCAN+rVV10": 68.8, "r²SCAN": 64.9, "PBEsol": 59.4, "LDA": 61.1}, "r²SCAN+rVV10": {"tetragonal_minimum": "a distorted one, in which only 31% of the Hf and Zr that could have eight bonds keep them", "anions'_mean_travel_against_the_cations_A": 0.455, "effective_charge_of_an_anion_over_that_travel_e": -1.95, "images": {"charge_switched_uC_per_cm2": [0.0, 5.3, 12.1, 20.9, 31.7, 37.1, 42.8, 46.7, 52.4, 60.1, 69.5, 76.2, 82.0], "energy_meV_per_formula_unit": [0.0, 7.4, 20.1, 34.7, 41.0, 37.7, 32.4, 40.0, 55.9, 68.9, 74.1, 72.0, 68.8], "largest_force_left_eV_per_A": 0.04}}, "top": {"r²SCAN+rVV10": {"a_b_c_A": [5.258, 5.021, 5.104], "angles_deg": [91.6, 90.1, 90.0], "volume_per_cation_site_A3": 33.67, "by_element": {"Sr": {"coordination": 6.6, "bond_A": 2.408, "bader_charge_e": 1.59}, "Hf": {"coordination": 6.3, "bond_A": 2.121, "bader_charge_e": 2.73}, "O": {"coordination": 3.2, "bond_A": 2.129, "bader_charge_e": -1.37}}, "mean_anion_shifts_from_fluorite_A": {"tetragonal_along_a": 0.286, "polar_along_c": -0.103, "antipolar_along_c": -0.095}, "mean_stress_in_the_plane_GPa": -1.0}, "gap_eV": {"r²SCAN+rVV10": 4.31, "HSE06": 5.45}}}, "with the layers changing roles": {"motion": "The spacer layers turn polar as the polar ones turn into spacers. Halfway is the Pbcn structure, or the tetragonal one where the antipolar shift vanishes.", "barrier_meV_per_formula_unit": {"r²SCAN+rVV10": 75.9, "r²SCAN": 70.9, "PBEsol": 69.8, "LDA": 73.0, "HSE06": 67.5}, "polarisation_uC_per_cm2": {"r²SCAN+rVV10": 46.3, "r²SCAN": 43.9, "PBEsol": 46.4, "LDA": 49.1}, "steepest_slope_as_a_field_there_and_back_MV_per_cm": {"r²SCAN+rVV10": [9.2, 5.8], "r²SCAN": [9.0, 5.5], "PBEsol": [8.1, 5.3], "LDA": [8.3, 5.0]}, "reversed_state's_energy_meV_per_formula_unit": {"r²SCAN+rVV10": 56.4, "r²SCAN": 53.4, "PBEsol": 53.6, "LDA": 57.6}, "antipolar_shift_near_halfway_A": {"r²SCAN+rVV10": 0.1, "r²SCAN": 0.1, "PBEsol": 0.1, "LDA": 0.07}, "r²SCAN+rVV10": {"anions'_mean_travel_against_the_cations_A": 0.511, "effective_charge_of_an_anion_over_that_travel_e": -1.96, "images": {"charge_switched_uC_per_cm2": [0.0, 2.6, 5.6, 9.9, 15.6, 23.1, 32.0, 42.3, 54.6, 64.6, 73.4, 84.5, 92.6], "energy_meV_per_formula_unit": [0.0, 1.9, 6.7, 13.3, 23.8, 37.6, 50.1, 61.5, 71.4, 75.9, 68.7, 59.9, 56.4], "largest_force_left_eV_per_A": 0.07}}, "top": {"r²SCAN+rVV10": {"a_b_c_A": [5.258, 5.021, 5.116], "angles_deg": [90.3, 90.5, 90.0], "volume_per_cation_site_A3": 33.77, "by_element": {"Sr": {"coordination": 6.9, "bond_A": 2.464, "bader_charge_e": 1.6}, "Hf": {"coordination": 6.2, "bond_A": 2.114, "bader_charge_e": 2.72}, "O": {"coordination": 3.2, "bond_A": 2.121, "bader_charge_e": -1.37}}, "mean_anion_shifts_from_fluorite_A": {"tetragonal_along_a": 0.305, "polar_along_c": -0.071, "antipolar_along_c": 0.145}, "mean_stress_in_the_plane_GPa": -1.5}, "gap_eV": {"r²SCAN+rVV10": 4.48, "HSE06": 5.63}}}, "across the cation planes": {"motion": "The threefold oxygens go on through a plane of cations, by the Pbcm structure. That moves charge the opposite way to the other two routes.", "barrier_meV_per_formula_unit": {"r²SCAN+rVV10": 145.5, "r²SCAN": 154.6, "PBEsol": 145.1, "LDA": 144.5, "HSE06": 167.0}, "polarisation_uC_per_cm2": {"r²SCAN+rVV10": 63.2, "r²SCAN": 64.4, "PBEsol": 63.3, "LDA": 63.0}, "steepest_slope_as_a_field_there_and_back_MV_per_cm": {"r²SCAN+rVV10": [18.2, 18.2], "r²SCAN": [19.1, 19.1], "PBEsol": [18.5, 18.5], "LDA": [18.9, 18.9]}, "reversed_state's_energy_meV_per_formula_unit": {"r²SCAN+rVV10": 0.0, "r²SCAN": 0.0, "PBEsol": 0.0, "LDA": -0.1}, "r²SCAN+rVV10": {"anions'_mean_travel_against_the_cations_A": 0.676, "effective_charge_of_an_anion_over_that_travel_e": -2.02, "images": {"charge_switched_uC_per_cm2": [0.0, 6.9, 16.1, 28.8, 44.9, 63.1, 81.3, 97.6, 110.3, 119.6, 126.3], "energy_meV_per_formula_unit": [0.0, 9.0, 41.1, 86.5, 128.7, 145.5, 128.5, 86.2, 40.4, 8.4, 0.0], "largest_force_left_eV_per_A": 0.03}}, "top": {"r²SCAN+rVV10": {"a_b_c_A": [5.258, 5.021, 5.016], "angles_deg": [90.0, 89.7, 90.0], "volume_per_cation_site_A3": 33.11, "by_element": {"Sr": {"coordination": 6.4, "bond_A": 2.481, "bader_charge_e": 1.59}, "Hf": {"coordination": 6.1, "bond_A": 2.112, "bader_charge_e": 2.71}, "O": {"coordination": 3.1, "bond_A": 2.108, "bader_charge_e": -1.36}}, "mean_anion_shifts_from_fluorite_A": {"tetragonal_along_a": 0.337, "polar_along_c": 0.606, "antipolar_along_c": 0.606}, "mean_stress_in_the_plane_GPa": 0.3}, "gap_eV": {"r²SCAN+rVV10": 3.95, "HSE06": 5.0}}}}, "easiest_uniform_route": {"r²SCAN+rVV10": "by the tetragonal structure or with the layers changing roles (within 2 meV)", "r²SCAN": "with the layers changing roles or by the tetragonal structure (within 2 meV)", "PBEsol": "by the tetragonal structure", "LDA": "by the tetragonal structure", "HSE06": "by the tetragonal structure or with the layers changing roles (within 2 meV)"}, "lowest_free_path_found": {"search": "PET-MAD relaxed 14 paths, towards 3 reversed states. The one that was kept, by its r²SCAN+rVV10 top, began as the route across the cation planes, taken by single rows of oxygen. It has 10 high summits in PET-MAD, of which r²SCAN+rVV10 refined 1.", "barrier_meV_per_formula_unit": {"r²SCAN+rVV10": 29.6, "r²SCAN": 28.9, "PBEsol": 26.8, "LDA": 29.0, "HSE06": 30.0}, "PET-MAD": {"deepest_well_on_the_way_under_both_polar_states_meV_per_formula_unit": 25}, "r²SCAN+rVV10": {"barrier_eV_per_cell": 0.95, "barrier_over_the_lowest_uniform_one": 0.4, "rows_of_oxygen_at_the_top": {"under a fifth of the way": 0, "on their way": 3, "over four fifths of the way": 5}}, "top": {"r²SCAN+rVV10": {"a_b_c_A": [5.258, 5.021, 5.112], "angles_deg": [92.6, 90.1, 90.0], "volume_per_cation_site_A3": 33.71, "by_element": {"Sr": {"coordination": 6.2, "bond_A": 2.45, "bader_charge_e": 1.6}, "Hf": {"coordination": 6.5, "bond_A": 2.123, "bader_charge_e": 2.72}, "O": {"coordination": 3.3, "bond_A": 2.125, "bader_charge_e": -1.37}}, "mean_anion_shifts_from_fluorite_A": {"tetragonal_along_a": 0.279, "polar_along_c": 0.849, "antipolar_along_c": 0.843}, "mean_stress_in_the_plane_GPa": 0.3}, "gap_eV": {"r²SCAN+rVV10": 4.16, "HSE06": 5.27}}}, "changes": {"from": "HfO2 with Sr on 6.25% of the cation sites and compensating vacancies on 3.12% of the O sites, stress-free", "the barrier to uniform reversal by the tetragonal structure, in meV per formula unit": {"r²SCAN+rVV10": 1.7, "PBEsol": 2.1, "HSE06": 3.8, "methods_agree_on_the_sign": "too close to tell among these, but there is no value in r²SCAN and LDA", "note": "The other case's record lists a doubt on this."}, "the barrier to uniform reversal with the layers changing roles, in meV per formula unit": {"r²SCAN+rVV10": 6.0, "r²SCAN": 5.3, "PBEsol": 5.8, "LDA": 6.5, "HSE06": 7.0, "methods_agree_on_the_sign": "yes", "note": "The other case's record lists a doubt on this."}, "the barrier to uniform reversal across the cation planes, in meV per formula unit": {"r²SCAN+rVV10": 2.2, "r²SCAN": 2.3, "PBEsol": 2.1, "LDA": 2.5, "HSE06": 1.7, "methods_agree_on_the_sign": "too close to tell"}, "the barrier on the lowest free path found, in meV per formula unit": {"r²SCAN+rVV10": 6.7, "r²SCAN": 0.7, "PBEsol": 1.9, "LDA": 5.9, "HSE06": -3.2, "methods_agree_on_the_sign": "no"}, "the polarisation that reverses by the tetragonal structure, in μC/cm²": {"r²SCAN+rVV10": 0.0, "r²SCAN": -0.2, "PBEsol": -0.3, "methods_agree_on_the_sign": "too close to tell among these, but there is no value in LDA", "note": "The other case's record lists a doubt on this."}, "the polarisation that reverses across the cation planes, in μC/cm²": {"r²SCAN+rVV10": 0.2, "r²SCAN": 0.0, "PBEsol": 0.0, "LDA": 0.0, "methods_agree_on_the_sign": "too close to tell"}}, "r²SCAN+rVV10_structure_at_the_top_by_the_tetragonal_structure": {"cell_A": [[10.515, 0.0, 0.0], [0.0, 10.043, 0.0], [-0.02, -0.279, 10.204]], "fractional_positions": {"Sr": "0.9867 0.9958 0.0196; 0.2560 0.4952 0.2686", "Hf": "0.9989 0.0018 0.5326; 0.0105 0.2383 0.2749; 0.0060 0.2555 0.7749; 0.9883 0.5136 0.0316; 0.9956 0.4899 0.5110; 0.0106 0.7463 0.2829; 0.0243 0.7263 0.7642; 0.2438 0.9970 0.2743; 0.2575 0.0000 0.7707; 0.2247 0.2344 0.0106; 0.2406 0.2516 0.5297; 0.2677 0.5098 0.7886; 0.2371 0.7490 0.0321; 0.2440 0.7409 0.5267; 0.4818 0.0167 0.0264; 0.4829 0.0079 0.5205; 0.5060 0.2440 0.2844; 0.5018 0.2621 0.7746; 0.5098 0.5219 0.0182; 0.4959 0.5115 0.5256; 0.5122 0.7440 0.2795; 0.5234 0.7583 0.7709; 0.7545 0.0135 0.2782; 0.7431 0.0231 0.7607; 0.7306 0.2463 0.0295; 0.7429 0.2521 0.5222; 0.7557 0.5047 0.2767; 0.7639 0.5124 0.7733; 0.7363 0.7539 0.0344; 0.7560 0.7571 0.5216", "O": "0.1402 0.1265 0.1535; 0.0989 0.1045 0.3938; 0.1483 0.1143 0.6427; 0.1104 0.1250 0.8861; 0.0886 0.3638 0.1191; 0.1408 0.3518 0.3933; 0.0820 0.3570 0.6261; 0.1656 0.3604 0.8670; 0.1270 0.6263 0.1382; 0.1037 0.6228 0.4077; 0.1559 0.6134 0.6543; 0.1162 0.6103 0.8974; 0.1068 0.8666 0.1621; 0.1645 0.8631 0.3964; 0.0961 0.8625 0.6395; 0.1553 0.8597 0.8823; 0.3811 0.1732 0.1439; 0.3495 0.1334 0.4032; 0.3953 0.1345 0.6550; 0.3505 0.1312 0.8984; 0.4139 0.3813 0.3944; 0.3419 0.3867 0.6424; 0.4040 0.3904 0.9051; 0.3960 0.6360 0.1434; 0.3752 0.6511 0.4109; 0.4064 0.6346 0.6602; 0.3666 0.6459 0.9036; 0.3288 0.9154 0.1042; 0.4162 0.9044 0.3526; 0.3425 0.8914 0.6152; 0.4253 0.9038 0.8596; 0.6288 0.1138 0.1485; 0.6058 0.1138 0.3992; 0.6376 0.1374 0.6446; 0.5957 0.1316 0.8960; 0.5655 0.3686 0.1351; 0.6627 0.3572 0.3756; 0.5915 0.3816 0.6400; 0.6600 0.3805 0.8865; 0.6436 0.6201 0.1526; 0.6134 0.6130 0.4015; 0.6606 0.6372 0.6514; 0.6175 0.6315 0.8975; 0.5716 0.8553 0.1127; 0.6644 0.8575 0.3726; 0.5981 0.8817 0.6280; 0.6907 0.8756 0.8785; 0.8678 0.1559 0.1582; 0.8572 0.1324 0.4051; 0.8936 0.1347 0.6478; 0.8436 0.1457 0.8892; 0.8244 0.4075 0.1098; 0.9037 0.3881 0.3653; 0.8367 0.3925 0.6244; 0.9181 0.4123 0.8666; 0.8878 0.6436 0.1511; 0.8567 0.6308 0.3977; 0.9078 0.6278 0.6397; 0.8696 0.6691 0.8934; 0.8271 0.8910 0.1388; 0.9072 0.8828 0.3938; 0.8510 0.8867 0.6516"}}, "run_times": ["tighter r²SCAN+rVV10 relaxations of the phases in our DFT code, 6 runs (94 atoms): 62 to 99 s each on 8 vCPUs (AMD EPYC 9755, Intel Xeon).", "one route's r²SCAN+rVV10 relaxations and elastic bands in our DFT code, with starts and steps from PET-MAD, 4 runs (94 atoms): 794 to 1,685 s each on 8 vCPUs (AMD EPYC 9755, Intel Xeon 6975P-C).", "a search for paths with PET-MAD, and its r²SCAN+rVV10 saddles in our DFT code, 2 runs (94 atoms): 1,351 to 2,213 s each on 16 vCPUs (AMD EPYC 9755).", "r²SCAN+rVV10 single points in our DFT code, with a search for lower electronic states and Bader charges (94 atoms): 2,381 s on 8 vCPUs (AMD EPYC 9755).", "the phases, bands and saddle relaxed again in r²SCAN, in our DFT code, with steps from PET-MAD (94 atoms): 2,498 s on 8 vCPUs (AMD EPYC 9755).", "tighter r²SCAN relaxations of the phases in our DFT code (94 atoms): 501 s on 8 vCPUs (AMD EPYC 9755).", "r²SCAN single points in our DFT code, with a search for lower electronic states (94 atoms): 1,248 s on 8 vCPUs (AMD EPYC 9755).", "the phases, bands and saddle relaxed again in PBEsol, in our DFT code, with steps from PET-MAD (94 atoms): 1,511 s on 8 vCPUs (AMD EPYC 9755).", "tighter PBEsol relaxations of the phases in our DFT code (94 atoms): 268 s on 8 vCPUs (AMD EPYC 9755).", "PBEsol single points in our DFT code, with a search for lower electronic states (94 atoms): 271 s on 8 vCPUs (AMD EPYC 9755).", "the phases, bands and saddle relaxed again in LDA, in our DFT code, with steps from PET-MAD (94 atoms): 1,768 s on 8 vCPUs (AMD EPYC 9755).", "tighter LDA relaxations of the phases in our DFT code (94 atoms): 209 s on 8 vCPUs (AMD EPYC 9755).", "LDA single points in our DFT code, with a search for lower electronic states (94 atoms): 253 s on 8 vCPUs (AMD EPYC 9755).", "HSE06 single points in our DFT code, with a search for lower electronic states, 2 runs (94 atoms): 14 to 94 s each on one H100.", "r²SCAN+rVV10 single points in our DFT code, with a search for lower electronic states and Berry phases (94 atoms): 3,062 s on 8 vCPUs (AMD EPYC 9755).", "r²SCAN single points in our DFT code, with a search for lower electronic states and Berry phases (94 atoms): 2,810 s on 8 vCPUs (AMD EPYC 9755).", "PBEsol single points in our DFT code, with a search for lower electronic states and Berry phases (94 atoms): 859 s on 8 vCPUs (AMD EPYC 9755).", "LDA single points in our DFT code, with a search for lower electronic states and Berry phases (94 atoms): 715 s on 8 vCPUs (AMD EPYC 9755)."]}